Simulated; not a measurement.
{"material": "amorphous Si₅₂B₂₈Ge₁₂Sr₈ oxide", "family": "silicate glasses and oxynitrides", "design": {"base": "Si", "second": "B", "second_percent": 28, "third": "Sr", "third_percent": 8, "fourth": "Ge", "fourth_percent": 12, "nitrogen": 0}, "nominal_atomic_percent": {"B": 10.07, "Ge": 4.32, "O": 64.03, "Si": 18.71, "Sr": 2.88}, "method": "One cell of this glass, which learned potentials quenched from the melt and DFT then relaxed. One cell's values scatter about the glass's. Springs kept the hot anions from pairing. So fast a quench leaves more disorder than a real glass has, and the composition may really crystallise or unmix. VASP then calculated the cells in r²SCAN+rVV10 at one k-point, without spin. A cell counts as relaxed if no force is over 0.15 eV/Å. A learned potential proposes how the ions follow a strain or a field, and directions in which it slides are pinned. That can leave one cell's modulus a fifth too high. The moduli are Voigt's averages, an upper bound. Neighbours are counted within 1.32 times the cation's usual distance to its three nearest anions, and their means are over the cations. The mean bond length averages each kind of bond's median. The formation energy is from the elements' crystals and molecules, whose runs had their own cutoff and k-meshes, with no correction. The electrons' responses are plain r²SCAN's. The spectrum is of independent electrons on a finer mesh, with the empty bands raised by HSE06's shift. Tauc's line is fitted where α is 30,000 to 200,000 per cm, and no gap is given where it ends well below the cells' lowest transitions. The index is at 633 nm, from ε∞ in a finite field, with that spectrum's dispersion.", "check_against_measurements": {"summary": "Against measurements on dense films and bulk glasses of oxides and oxynitrides, this method's mean error, and its root-mean-square error in a change, were: density 1% low and 5% (45 cases); Young's modulus 18% low and 21% (29 cases); index 1% high and 3% (34 cases); dielectric constant κ 3% low and 37% (76 cases); Tauc gap 13% low and 23% (31 cases, and 1 with no value). Over amorphous materials of all sorts, they were 1% high and 2% for 50 bond lengths, and 1% high and 13% for 53 coordination numbers. No formation energy or thermal conductivity was compared.", "properties": {"density": {"bar": "met", "least_change_taken_as_resolved": "12%"}, "Young's modulus": {"bar": "missed, with an error in a change of 21% (23% among films), against a bar of 11% and 64% for predicting no change", "least_change_taken_as_resolved": "26%"}, "refractive index": {"bar": "missed, with an error in a change of 4.1% among films, against a bar of 3.5% and 19% for predicting no change", "least_change_taken_as_resolved": "7%"}, "dielectric constant κ": {"bar": "missed, with an error in a change of 37% (45% among films), against a bar of 15% and 90% for predicting no change", "least_change_taken_as_resolved": "45%"}, "Tauc gap": {"bar": "missed, with an error in a change of 23%, against a bar of 9% and 39% for predicting no change", "least_change_taken_as_resolved": "26%"}, "mean bond length": {"bar": "missed, with an error in a change of 2.7% among films, against a bar of 2% and 22% for predicting no change", "least_change_taken_as_resolved": "4%"}, "mean coordination number": {"bar": "missed, with an error in a change of 13% (15% among films), against a bar of 10% and 69% for predicting no change", "least_change_taken_as_resolved": "17%"}}}, "atoms_in_the_cell": {"B": 10, "Ge": 4, "O": 64, "Si": 19, "Sr": 3}, "density_g_per_cm3": 2.682, "youngs_modulus_gpa": 62.814, "mean_coordination": 4.056, "mean_bond_length_angstrom": 1.742, "formation_energy_ev_per_atom": -2.745, "static_dielectric_constant": 4.95, "refractive_index": 1.539, "tauc_gap_ev": 6.078, "bulk_modulus_gpa": 43.756, "shear_modulus_gpa": 24.912, "electronic_dielectric_constant": 2.34, "hse06_gap_between_levels_at_gamma_ev": 5.193, "failures": [], "structure_from_the_learned_potential": {"cubic_cell_side_angstrom": 11.122, "positions_angstrom": {"B": [[9.723, 5.735, 6.119], [3.236, 5.875, 4.79], [3.452, 0.859, 10.313], [0.904, 7.708, 1.789], [2.033, 2.542, 9.406], [8.329, 1.173, 8.581], [0.826, 6.207, 5.006], [4.073, 0.898, 1.634], [9.675, 3.247, 6.342], [10.745, 5.411, 2.053]], "Ge": [[3.139, 4.622, 10.932], [5.527, 4.777, 8.792], [1.157, 2.535, 5.947], [5.108, 1.483, 4.206]], "O": [[4.74, 3.093, 4.929], [2.585, 3.282, 6.626], [7.243, 4.868, 8.974], [0.887, 2.753, 4.248], [1.38, 0.84, 6.12], [9.224, 0.077, 1.301], [8.063, 4.005, 0.214], [8.669, 8.865, 0.203], [3.574, 10.667, 9.997], [2.132, 9.921, 4.792], [5.272, 8.541, 2.941], [3.32, 4.647, 1.477], [0.17, 1.485, 2.108], [0.236, 0.133, 10.766], [3.799, 6.808, 3.94], [1.956, 3.781, 9.954], [9.001, 4.412, 6.224], [9.056, 2.077, 5.953], [0.509, 6.446, 2.135], [6.83, 10.139, 1.55], [9.782, 4.579, 9.392], [2.975, 6.367, 10.494], [1.264, 8.029, 0.514], [9.43, 5.666, 1.841], [4.306, 10.676, 1.77], [7.415, 6.54, 0.515], [7.377, 0.449, 8.073], [2.889, 10.37, 7.397], [3.178, 1.79, 9.346], [9.676, 0.733, 8.636], [2.233, 8.531, 9.232], [6.877, 4.983, 2.442], [4.37, 1.785, 2.633], [10.76, 5.591, 5.105], [10.634, 9.576, 4.733], [9.085, 7.085, 9.538], [4.765, 9.013, 8.413], [8.766, 0.196, 4.171], [5.076, 6.399, 8.307], [1.047, 7.549, 5.196], [5.864, 10.954, 3.909], [10.957, 3.245, 6.801], [6.917, 2.1, 4.374], [9.379, 2.692, 3.468], [0.084, 4.14, 2.195], [4.809, 4.368, 10.31], [1.954, 5.452, 4.731], [4.563, 8.892, 5.594], [5.096, 3.721, 7.46], [8.88, 9.082, 2.822], [10.254, 6.227, 7.34], [8.617, 6.572, 5.604], [0.897, 1.968, 8.908], [8.029, 9.159, 5.321], [3.572, 1.372, 0.461], [4.087, 5.338, 5.72], [0.501, 6.523, 9.563], [1.048, 8.672, 2.755], [10.124, 2.134, 10.9], [6.62, 8.041, 9.835], [6.316, 7.109, 4.828], [8.095, 2.453, 9.108], [4.016, 0.673, 5.482], [6.907, 8.026, 7.253]], "Si": [[7.97, 5.195, 1.311], [10.789, 1.258, 9.649], [4.915, 7.926, 4.448], [5.83, 7.806, 8.457], [2.651, 10.978, 5.911], [5.582, 10.097, 2.567], [8.345, 3.894, 9.735], [3.301, 9.637, 8.765], [10.971, 2.792, 3.031], [8.411, 9.826, 1.454], [7.523, 7.685, 5.791], [10.204, 6.079, 8.921], [1.711, 7.35, 10.223], [4.049, 3.777, 6.22], [7.996, 7.616, 10.564], [8.499, 1.736, 4.467], [10.506, 0.92, 0.824], [9.124, 9.765, 4.27], [0.948, 8.917, 4.36]], "Sr": [[6.923, 4.621, 4.76], [4.968, 6.317, 1.536], [6.029, 10.522, 6.593]]}}, "structure_relaxed_by_dft": {"cubic_cell_side_angstrom": 11.117, "positions_angstrom": {"B": [[9.714, 5.731, 6.114], [3.23, 5.863, 4.786], [3.474, 0.87, 10.29], [0.893, 7.715, 1.789], [2.069, 2.546, 9.368], [8.33, 1.17, 8.578], [0.82, 6.191, 4.985], [4.07, 0.921, 1.623], [9.661, 3.244, 6.352], [10.745, 5.41, 2.071]], "Ge": [[3.135, 4.619, 10.944], [5.536, 4.764, 8.806], [1.147, 2.528, 5.971], [5.101, 1.492, 4.195]], "O": [[4.734, 3.094, 4.94], [2.578, 3.278, 6.647], [7.255, 4.866, 8.982], [0.876, 2.745, 4.27], [1.364, 0.832, 6.14], [9.216, 0.089, 1.268], [8.074, 3.999, 0.227], [8.655, 8.861, 0.192], [3.587, 10.668, 9.985], [2.115, 9.916, 4.795], [5.267, 8.537, 2.932], [3.288, 4.628, 1.499], [0.163, 1.484, 2.117], [0.251, 0.144, 10.757], [3.797, 6.796, 3.934], [1.986, 3.789, 9.914], [8.984, 4.41, 6.227], [9.048, 2.072, 5.953], [0.5, 6.455, 2.14], [6.823, 10.151, 1.55], [9.794, 4.557, 9.382], [2.977, 6.372, 10.515], [1.239, 8.03, 0.506], [9.422, 5.657, 1.871], [4.291, 10.688, 1.769], [7.418, 6.526, 0.528], [7.387, 0.427, 8.069], [2.901, 10.362, 7.39], [3.218, 1.794, 9.303], [9.69, 0.767, 8.627], [2.24, 8.527, 9.228], [6.873, 4.961, 2.461], [4.375, 1.814, 2.619], [10.742, 5.582, 5.088], [10.611, 9.56, 4.744], [9.092, 7.055, 9.549], [4.77, 9.004, 8.413], [8.766, 0.204, 4.152], [5.085, 6.382, 8.289], [1.047, 7.534, 5.171], [5.848, 10.95, 3.908], [10.941, 3.245, 6.82], [6.906, 2.097, 4.377], [9.372, 2.702, 3.474], [0.093, 4.139, 2.205], [4.824, 4.39, 10.339], [1.949, 5.434, 4.716], [4.556, 8.894, 5.583], [5.096, 3.707, 7.471], [8.886, 9.088, 2.8], [10.258, 6.217, 7.334], [8.61, 6.579, 5.609], [0.926, 1.964, 8.889], [7.991, 9.156, 5.277], [3.582, 1.396, 0.44], [4.075, 5.336, 5.731], [0.518, 6.509, 9.547], [1.028, 8.685, 2.75], [10.143, 2.156, 10.89], [6.622, 8.014, 9.823], [6.302, 7.094, 4.817], [8.077, 2.447, 9.114], [3.987, 0.684, 5.463], [6.898, 8.03, 7.237]], "Si": [[7.971, 5.183, 1.331], [10.811, 1.272, 9.639], [4.907, 7.923, 4.437], [5.83, 7.795, 8.445], [2.64, 10.971, 5.908], [5.568, 10.098, 2.56], [8.355, 3.882, 9.743], [3.307, 9.634, 8.76], [10.969, 2.793, 3.04], [8.402, 9.834, 1.437], [7.508, 7.686, 5.774], [10.213, 6.061, 8.916], [1.713, 7.35, 10.22], [4.044, 3.774, 6.233], [7.996, 7.598, 10.562], [8.49, 1.738, 4.464], [10.51, 0.932, 0.817], [9.11, 9.765, 4.254], [0.933, 8.914, 4.357]], "Sr": [[6.909, 4.618, 4.788], [4.975, 6.267, 1.567], [5.997, 10.542, 6.593]]}}, "run_times": ["melt and quench on the learned potential PET-MAD-S 1.6 (with VASP's single points, to correct its pressure), 6 runs (98 to 100 atoms): 5,248 to 8,824 s each on 4 vCPUs (AMD EPYC, Intel Xeon).", "r²SCAN+rVV10 relaxation in VASP, 6 runs (98 to 100 atoms): 411 to 1,525 s each on 16 vCPUs (AMD EPYC, Intel Xeon).", "r²SCAN response to a field in VASP, 4 runs (100 atoms): 1,195 to 1,923 s each on 16 vCPUs (AMD EPYC).", "r²SCAN response to a field in VASP (again, by damped steps, as the Born charges had missed their sum rule), 2 runs (100 atoms): 1,180 to 2,318 s each on 16 vCPUs (AMD EPYC, Intel Xeon).", "r²SCAN+rVV10 force constants in VASP, 4 runs (100 atoms): 841 to 1,631 s each on 16 vCPUs (AMD EPYC).", "r²SCAN+rVV10 elastic constants in VASP, 6 runs (98 to 100 atoms): 1,413 to 2,130 s each on 16 vCPUs (AMD EPYC).", "HSE06 levels in VASP, 4 runs (100 atoms): 159 to 213 s each on 16 vCPUs (AMD EPYC, Intel Xeon).", "r²SCAN optical spectrum in VASP, 4 runs (100 atoms): 497 to 882 s each on 16 vCPUs (AMD EPYC)."]}